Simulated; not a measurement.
{"formula": "Ta2Nb5W5", "space_group": "C2/m", "property": "orbital make-up of the electronic states", "method": {"name": "r²SCAN, with Löwdin's projections of the states", "program": "our DFT code", "known_error": "In our tests on 61 crystals, our DFT code and VASP agreed within 0.05 eV on a centre and 1 point on a share nine times in ten, but another choice of orbitals often changes a share by 10 to 60% of itself, and typically moves a centre by 0.1 eV, or by 0.3 for an early metal's d and 0.7 for a metal's p."}, "notes": ["Our DFT code projects the states on free atoms' orbitals, made orthogonal by Löwdin's method, and our own script averages over energy, so counts and shares are approximate.", "A shell's centre is the mean energy of the middle 80% of its filled states, over all its element's atoms, and its marks are the means around their 10% and 90% points. Its count includes its share of the bonds, so a formally empty shell has one too.", "Energies are from the Fermi level, and states are counted down to −17 eV. A shell may have gaps between its marks, so its centre is a mean and needn't be a level. Weight in a distant band can pull a mark far out, and the centre too.", "Densities of states are of both spins, and are converged to about 5%, except beside narrow peaks and in dips. Those at the Fermi level are averaged over about 0.1 eV, so beside a steep edge they take in its tail.", "The rest of the states lies in shells that aren't named, such as most elements' outer s, or in no orbital, as between the atoms. Most metals' empty p shells aren't projected on, so their neighbours' counts and shares take in part of that weight.", "These states are calculated without spin–orbit coupling, which would split Ta 5d and W 5d."], "structure": {"cell": {"a": 13.693, "b": 3.223, "c": 10.326, "beta": 116.35}, "sites": [["Ta", "4i", 0.4132, 0, 0.7508], ["Nb", "2a", 0, 0, 0], ["Nb", "4i", 0.085, 0, 0.7506], ["Nb", "4i", 0.1652, 0, 0.5042], ["W", "2d", 0, 0.5, 0.5], ["W", "4i", 0.2492, 0, 0.2441], ["W", "4i", 0.3297, 0, 0.9966]], "relaxed_in": "r²SCAN", "starting_structure": "a calculated one from the Alexandria database"}, "values": {"filled_shells": {"Ta 5d": {"electrons_per_atom": 4.0, "centre_eV": -1.84, "lower_mark_eV": -3.9, "upper_mark_eV": -0.4}, "Nb 4d": {"electrons_per_atom": 4.3, "centre_eV": -1.97, "lower_mark_eV": -4.0, "upper_mark_eV": -0.4}, "W 5d": {"electrons_per_atom": 4.9, "centre_eV": -2.16, "lower_mark_eV": -4.1, "upper_mark_eV": -0.5}}, "states_at_the_fermi_level_per_eV_per_atom": 0.81, "mean_states_per_eV_per_atom_in_ranges_from_the_fermi_level": {"−1.5 to 0 eV": 1.26, "−0.3 to 0 eV": 0.99, "0 to 0.3 eV": 0.62, "0 to 1.5 eV": 0.45}, "shares_at_the_fermi_level_percent": {"Nb 4d": 38, "W 5d": 29, "Ta 5d": 17, "the rest": 16}, "states_at_the_fermi_level_per_eV_per_atom_of_its_element": {"Ta 5d": 0.85, "Nb 4d": 0.73, "W 5d": 0.57}}, "ground_state": {"method": "r²SCAN", "program": "our DFT code", "energy_above_hull_meV_per_atom": 33, "magnetic_order": "none"}, "notes_on_the_results": {"notes": ["Within 1.5 eV of the Fermi level the density of states, per eV and atom and averaged over about 0.1 eV, is highest (1.56) at −0.65 eV. It stays above half of that from −2.38 to +0.03 eV, which reaches beyond those 1.5 eV. Within 1.5 eV of the Fermi level it is lowest (0.36) at +0.60 eV."]}, "run_times": {"this_property": ["Our DFT code, r²SCAN single point with density of states (12 atoms, 12×12×12 k-mesh, 21×21×21 k-mesh for the density of states): 4.7 min on 16 vCPUs (AMD EPYC)."]}}